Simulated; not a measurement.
{"formula": "ZnGa3Al12", "space_group": "P4/mmm", "property": "plasma frequency and Fermi velocity", "method": {"name": "r²SCAN", "program": "The DFT code and BoltzTraP2 26.3.1", "known_error": "In our tests on 28 metals, its plasma frequencies missed the measured ones by 13% in the median and were mostly too high, most of all in the magnets Fe and FeSn, at 1.7 and 2.6 times the measured."}, "notes": ["BoltzTraP2 interpolated the bands from 9537 irreducible k-points. The sums over the Fermi surface are at 300 K, without spin–orbit coupling. The plasma frequency is Drude's, unscreened. All electrons are taken to have one mean free path λ, which isn't calculated. Correlations that make electrons heavier are left out."], "values": {"plasma_frequency_eV": 10.79, "rms_fermi_velocity_1e5_m_per_s": 14.0, "resistivity_times_mean_free_path_1e-16_ohm_m2": 6.24, "lowest_plasma_frequency_eV": 10.52, "highest_plasma_frequency_eV": 10.92, "resistivity_times_mean_free_path_along_best_axis_1e-16_ohm_m2": 6.06, "resistivity_times_mean_free_path_along_worst_axis_1e-16_ohm_m2": 6.63}, "structure": {"cell": {"a": 3.999, "c": 15.994}, "sites": [["Zn", "1a", 0, 0, 0], ["Ga", "1b", 0, 0, 0.5], ["Ga", "2g", 0, 0, 0.2495], ["Al", "1c", 0.5, 0.5, 0], ["Al", "1d", 0.5, 0.5, 0.5], ["Al", "2h", 0.5, 0.5, 0.2487], ["Al", "4i", 0, 0.5, 0.1226], ["Al", "4i", 0, 0.5, 0.3746]], "relaxed_in": "r²SCAN", "starting_structure": "a calculated one from the Alexandria database"}, "ground_state": {"method": "r²SCAN", "program": "dft", "energy_above_hull_meV_per_atom": 51, "magnetic_order": "none"}, "notes_on_the_results": {"notes": ["The plasma frequency is 10.92 eV in the ab plane and 10.52 along c, with a root mean square of 10.79. On their own k-mesh, these sums have 0.36 states per eV and atom at the Fermi level.", "The resistivity times λ is 6.06 × 10⁻¹⁶ Ω m² in the ab plane and 6.63 along c, with a harmonic mean of 6.24."]}, "run_times": {"this_property": ["r²SCAN single point with band energies, 23 runs (16 atoms, 196 k-points): from 6 s (bands at 40 k-points) to 32 s (bands at 1,192 k-points) on 16 vCPUs (AMD EPYC), summing to 7.9 min.", "BoltzTraP2, band interpolation and Boltzmann transport, 5 runs (16 atoms): from 15 s (14 bands, 207 irreducible k-points) to 36 s (14 bands, 1,309 irreducible k-points) on 4 vCPUs (AMD EPYC), summing to 1.9 min.", "BoltzTraP2, band interpolation and Boltzmann transport, 2 runs (16 atoms, 14 bands): 91 s (3,570 irreducible k-points) and 9.6 min (9,537 irreducible k-points) on 32 vCPUs (AMD EPYC).", "Together these used 8.2 vCPU-hours."]}}